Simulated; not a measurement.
{"formula": "K4Cu3Br10", "space_group": "I4/mmm", "property": "magnetic ground state among collinear orders", "method": {"name": "r²SCAN+rVV10", "program": "dft", "known_error": "On oxides and halides that come out as metals without a U in our tests, it told rightly whether a magnet has a net moment or is an antiferromagnet in 25 of 44, and gave moments to 32 of 38 that have no magnetic order. Its competing phases and elements may have used any of our builds. Put on one zero, their energies agreed within 0.13 meV per atom in nine of ten, but about one magnetic run in fifty ended in another state."}, "notes": ["The moments are spins alone, and a site's is that within a sphere whose radius is about 0.4 of its atom's shortest bond.", "A label such as Cu1 counts that element's sites, in the structure's order.", "Without a U, r²SCAN+rVV10 can turn an insulating oxide or halide with moments into a metal.", "r²SCAN+rVV10 can give a metal moments that are too large, or that the real one lacks, and can choose the wrong order."], "caution": "Some of these results are doubtful; see the notes after them.", "structure": {"cell": {"a": 5.053, "c": 36.373}, "sites": [["K", "4e", 0, 0, 0.3003], ["K", "4e", 0, 0, 0.4315], ["Cu", "2a", 0, 0, 0], ["Cu", "4e", 0, 0, 0.1414], ["Br", "4c", 0, 0.5, 0], ["Br", "4e", 0, 0, 0.0695], ["Br", "4e", 0, 0, 0.2111], ["Br", "8g", 0, 0.5, 0.1376]], "relaxed_in": "r²SCAN+rVV10", "starting_structure": "a calculated one from the Alexandria database"}, "values": {"magnetic_order": "ferrimagnetic", "kind_of_order_is_decided_in_this_method": false, "net_moment_μB_per_formula_unit": 0.42, "magnetisation_T": 0.011, "site_moments_μB": {"Cu1": -0.12, "Cu2": 0.17, "Br3": 0.03}, "spin_polarisation_at_fermi_level_percent": -15, "list_of_orders": [{"order": "spins opposed in all of the Cu2–Cu2 pairs at 8.67 Å", "energy_meV_per_magnetic_atom": -0.1}, {"order": "parallel spins (0.1 μB on Cu)", "energy_meV_per_magnetic_atom": 0}, {"order": "no moments", "energy_meV_per_magnetic_atom": 0.2}]}, "ground_state": {"method": "r²SCAN+rVV10", "program": "dft", "energy_above_hull_meV_per_atom": 23}, "notes_on_the_results": {"notes": ["By their coarse meshes of k-points, the list's energies can be several meV off.", "The polarisation is averaged over about 0.1 eV, and is negative since it favours the minority spin.", "The magnetic order is undecided, since the lowest states are too close to rank with confidence. One of them has opposed spins and no net moment, and the values are for another. Spins are parallel out to 5.05 Å, and opposed in all of the Cu1–Cu2 pairs at 5.14 Å and in none of the Cu1–Cu1 pairs at 7.15 Å. The pairs that Br bridges at over 140° are Cu–Br–Cu at 5.05 Å (174 to 180°), all parallel; and Cu–Br–Cu at 5.14 Å (180°), all opposed.", "This is the lowest state found from nine collinear starts. The list's distances and energies, per Cu, are from rougher runs with fewer k-points, on the structure relaxed from parallel spins. With the full k-points, and relaxed only where that promised a gain, the best other state whose large spins aren't parallel lies 0.2 meV per Cu higher."]}}